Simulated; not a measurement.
{"material": "amorphous SiO₂/largely crystalline HfO₂ with an oxide layer of 50% Lu and 50% P", "family": "dipole layers between amorphous silica and largely crystalline hafnia", "design": {"dopant": "P", "codopant": "Lu", "share": 50}, "added_cations_1e14_per_cm2": {"Lu": 3.63, "P": 3.63}, "method": "Learned potentials made this structure. NEP89 quenched the two films, and PET-MAD relaxed them, and then, with every mass set to 25 u, melted the middle of the stack at 5000 K, held it at 3200 K for 4.5 ps, cooled it to 1400 K in 9 ps and then to 100 K, and relaxed it. r²SCAN at 500 eV (PAW, Γ point, dipole correction) then relaxed it for up to 12 steps, towards 0.12 eV/Å. Atoms tagged 0 stayed where the potentials put them, and those tagged 2 moved as one body. The undoped stacks' and crystalline oxides' values were calculated beforehand in the DFT code, with the same PAW files. A threshold shift is the vacuum step of a blank, which is the same stack with a layer of HfO₂, less this stack's. In trials with P alone, no chain of bonds joined the silica to the hafnia in 3 of 16 cells. The shift of such a cell is that of two separate faces with the oxide between them, and not of a bonded gate stack.", "check_against_measurements": "This method missed its check: for six elements, differences between mean shifts were 0.32 V off, where 0.25 was allowed and predicting no change gives 0.44. That supports a large change's direction, and not its size. The other quantities are unchecked. No measured shift was compared for Lu. No measured shift was compared for P.", "limits": "There is no silicon channel, gate metal or fixed charge, and the layer was put at the interface by hand. The potentials have no explicit long-range electrostatics. PET-MAD's energies favour large dipoles more than r²SCAN's do, so it probably exaggerates differences between layers. The slab's free faces can set its gap. The melt's height is fixed by an assumed volume for each oxide, which the added thickness mostly repeats.", "note": "This is one small glass. Its step scatters from glass to glass by 0.6 to 1.2 V, depending on the layer, so only the mean of many is a prediction. A state's shares are as the DFT code divides it among the atoms, and another division would give other shares.", "zero_of_the_shifts": "The blank only adds HfO₂ to HfO₂, which should shift nothing, yet its vacuum step lies 0.26 ± 0.05 V from that of the stack with no layer, for an unknown cause. So the zero of these shifts is unsure by about that much, and those from the blank were mostly more negative than the measured ones.", "threshold_shift_of_all_cells_V": {"mean": -0.295, "standard_error": 0.094, "cells": 126, "mean_from_the_stack_with_no_layer": -0.034}, "r2SCAN": {"vacuum_step_hafnia_less_silica_eV": -1.207, "slab_gap_eV": 4.314, "highest_filled_state_shares": {"Si": 0.0, "O": 0.94, "Hf": 0.04, "Lu": 0.02, "P": 0.0}, "lowest_empty_state_shares": {"Si": 0.0, "O": 0.4, "Hf": 0.6, "Lu": 0.0, "P": 0.0}, "threshold_shift_V": -0.815, "largest_force_left_eV_per_angstrom": 0.112, "dopants": {"Lu": {"effective_coordination_number": 5.2, "oxygen_bond_angstrom": 2.194, "share_of_its_oxygens_on_Si": 0.29, "share_of_its_oxygens_on_Hf": 0.43}, "P": {"effective_coordination_number": 3.94, "oxygen_bond_angstrom": 1.538, "share_of_its_oxygens_on_Si": 0.06, "share_of_its_oxygens_on_Hf": 0.5}}, "Si_O_Si_bridges": 46, "oxygens_on_one_Si": 5, "O_O_bonds": 0}, "structure_from_the_learned_potentials": {"cell_angstrom": [10.5, 10.5, 30.0], "elements": "Si O Si O Si O Si Si O O O Si O Si O O O Si O O O O Si O Si O O O O Si O O O O O O Si Si Si Si Si O O O O O Si O O O O O O O O O Si O O O Si Si O O O Si O Si O O Si Si O O Hf Hf O O Hf O Hf O O O O Hf Hf O Hf O Hf O O Hf O O O O O Hf O Hf O O O O Hf O O O O Hf O O Hf O O Hf Hf O O Hf O Hf Hf O Hf O O O Hf O O O Hf O O O O O O Hf Hf O Lu P Lu P Lu O O O O O O O O O P O O O P O O Lu O O", "tags": "010100001111110111111101100110010010111010000111100000100001010011010010121221122121122112221112211121211111221211112211122212121221221222121222111111111111111111111111", "positions_angstrom": [[3.743, 9.258, 7.37], [5.318, 2.824, 11.196], [0.996, 9.025, 6.529], [3.287, 1.366, 10.83], [5.669, 6.847, 7.536], [3.729, 0.395, 7.584], [1.188, 6.043, 6.209], [9.689, 3.949, 5.978], [8.995, 7.369, 14.028], [2.133, 7.84, 12.586], [8.069, 3.16, 12.675], [8.692, 0.999, 9.352], [1.491, 7.248, 10.098], [1.607, 4.067, 10.839], [6.398, 7.084, 8.961], [8.257, 5.579, 12.834], [3.422, 2.964, 12.957], [7.294, 4.514, 12.089], [0.312, 4.457, 9.939], [9.01, 10.06, 10.028], [5.833, 4.601, 12.824], [1.233, 2.74, 11.708], [3.985, 4.706, 6.331], [7.436, 0.648, 13.02], [2.476, 1.79, 12.227], [5.349, 4.508, 5.405], [6.988, 3.467, 7.239], [8.462, 2.024, 10.579], [2.209, 0.541, 13.152], [10.188, 5.199, 8.644], [9.614, 4.097, 7.605], [9.883, 0.802, 12.173], [8.946, 6.193, 8.928], [3.477, 3.138, 6.569], [2.083, 5.296, 11.772], [4.702, 2.614, 8.651], [4.995, 3.207, 12.768], [9.03, 7.22, 12.373], [4.082, 2.616, 10.131], [4.295, 1.884, 7.266], [6.333, 0.934, 14.274], [2.595, 9.152, 6.221], [4.532, 5.652, 7.581], [8.241, 4.316, 5.272], [0.747, 9.041, 8.139], [2.947, 3.77, 9.971], [1.448, 6.771, 11.659], [7.977, 7.394, 11.105], [10.393, 6.459, 11.976], [8.18, 1.117, 6.234], [0.695, 7.567, 5.862], [9.844, 1.242, 8.244], [0.072, 10.287, 6.04], [0.232, 5.026, 5.392], [1.076, 9.732, 10.576], [2.716, 5.594, 5.806], [6.854, 4.629, 6.087], [5.634, 1.477, 6.454], [7.288, 1.22, 8.645], [5.681, 2.339, 13.953], [9.772, 1.103, 6.592], [8.493, 1.675, 12.158], [5.046, 8.304, 7.034], [3.22, 8.6, 8.763], [7.24, 4.96, 10.532], [7.616, 6.423, 9.85], [6.85, 6.189, 6.597], [1.684, 8.688, 9.414], [0.929, 5.877, 7.82], [10.278, 2.436, 5.794], [10.101, 9.966, 11.233], [7.044, 1.832, 7.149], [4.404, 9.948, 19.151], [3.086, 3.145, 22.715], [7.375, 1.328, 17.605], [1.837, 6.637, 24.301], [5.94, 4.892, 24.725], [6.751, 8.628, 14.463], [3.076, 10.417, 20.435], [0.691, 4.888, 24.728], [1.838, 3.139, 24.301], [4.46, 1.439, 21.095], [8.335, 3.139, 22.715], [7.347, 5.37, 15.78], [2.093, 4.849, 17.262], [9.749, 8.387, 23.197], [7.087, 3.14, 24.302], [2.177, 4.522, 20.621], [3.83, 3.273, 20.502], [0.693, 8.388, 24.721], [4.5, 8.391, 23.197], [5.614, 10.141, 22.912], [4.52, 5.127, 21.122], [8.407, 3.575, 20.11], [0.014, 3.269, 19.02], [0.692, 1.39, 24.724], [8.334, 6.642, 22.715], [2.204, 1.883, 20.068], [2.175, 8.543, 20.814], [5.739, 8.648, 18.7], [3.134, 4.893, 24.673], [6.362, 6.568, 20.843], [0.363, 6.636, 22.912], [7.098, 8.456, 20.4], [4.648, 7.759, 20.825], [1.74, 10.151, 18.951], [8.329, 10.146, 20.363], [9.681, 8.696, 21.057], [0.365, 3.14, 22.911], [3.084, 10.139, 22.714], [9.924, 1.537, 21.094], [9.75, 4.888, 23.198], [6.38, 2.982, 17.584], [0.897, 6.584, 19.759], [0.775, 3.118, 20.861], [9.695, 10.139, 18.935], [8.384, 1.393, 24.673], [1.836, 10.138, 24.298], [0.544, 8.606, 19.596], [0.761, 8.594, 15.226], [0.598, 7.858, 17.655], [9.75, 1.39, 23.197], [5.942, 1.39, 24.727], [7.086, 6.64, 24.3], [8.934, 5.41, 14.778], [3.134, 8.39, 24.672], [2.824, 6.571, 20.601], [3.134, 1.391, 24.666], [6.209, 6.571, 18.779], [8.381, 4.891, 24.67], [4.5, 4.891, 23.198], [7.792, 1.684, 19.634], [8.385, 8.39, 24.673], [8.334, 10.141, 22.716], [6.592, 4.949, 17.524], [5.614, 3.14, 22.913], [3.085, 6.64, 22.715], [5.943, 8.392, 24.724], [3.485, 6.344, 18.684], [0.361, 10.139, 22.911], [5.068, 10.395, 14.528], [4.502, 1.39, 23.196], [7.088, 10.14, 24.302], [5.613, 6.642, 22.91], [0.533, 1.255, 18.35], [10.112, 2.115, 15.723], [2.447, 9.172, 14.02], [5.417, 8.904, 15.116], [0.198, 5.336, 18.2], [3.977, 3.849, 18.616], [4.189, 8.15, 14.668], [8.482, 4.781, 18.417], [5.507, 8.857, 16.648], [4.628, 5.267, 16.752], [7.198, 0.733, 15.611], [9.087, 8.705, 16.381], [9.594, 8.873, 12.329], [0.997, 1.902, 16.323], [10.396, 7.943, 16.308], [9.832, 3.576, 15.253], [7.105, 10.056, 18.509], [9.218, 1.875, 17.032], [3.504, 5.091, 17.764], [6.94, 4.672, 20.66], [9.728, 1.077, 14.704], [8.742, 9.559, 14.432], [9.84, 4.594, 21.118], [10.17, 6.371, 16.107]]}, "structure_after_r2SCAN": {"cell_angstrom": [10.5, 10.5, 30.0], "elements": "Si O Si O Si O Si Si O O O Si O Si O O O Si O O O O Si O Si O O O O Si O O O O O O Si Si Si Si Si O O O O O Si O O O O O O O O O Si O O O Si Si O O O Si O Si O O Si Si O O Hf Hf O O Hf O Hf O O O O Hf Hf O Hf O Hf O O Hf O O O O O Hf O Hf O O O O Hf O O O O Hf O O Hf O O Hf Hf O O Hf O Hf Hf O Hf O O O Hf O O O Hf O O O O O O Hf Hf O Lu P Lu P Lu O O O O O O O O O P O O O P O O Lu O O", "tags": "010100001111110111111101100110010010111010000111100000100001010011010010121221122121122112221112211121211111221211112211122212121221221222121222111111111111111111111111", "positions_angstrom": [[3.743, 9.258, 7.37], [5.31, 3.169, 11.134], [0.996, 9.025, 6.529], [3.396, 1.527, 10.896], [5.669, 6.847, 7.536], [3.729, 0.395, 7.584], [1.188, 6.043, 6.209], [9.689, 3.949, 5.978], [9.211, 7.743, 14.044], [2.356, 7.919, 12.642], [8.265, 3.454, 12.659], [8.692, 1.087, 9.373], [1.402, 7.418, 10.208], [1.634, 4.175, 10.821], [6.398, 7.084, 8.961], [8.313, 5.919, 12.989], [3.488, 3.204, 12.967], [7.414, 4.808, 12.233], [0.291, 4.528, 9.981], [9.058, 10.181, 10.076], [5.903, 4.895, 12.843], [1.306, 2.869, 11.741], [3.985, 4.706, 6.331], [7.68, 1.019, 13.252], [2.591, 1.983, 12.277], [5.349, 4.508, 5.405], [6.988, 3.467, 7.239], [8.486, 2.128, 10.596], [2.366, 0.713, 13.182], [10.188, 5.199, 8.644], [9.614, 4.097, 7.605], [9.971, 0.953, 12.205], [8.946, 6.193, 8.928], [3.477, 3.138, 6.569], [2.186, 5.411, 11.704], [4.702, 2.614, 8.651], [5.046, 3.517, 12.715], [9.163, 7.417, 12.4], [4.099, 2.775, 10.117], [4.295, 1.884, 7.266], [6.58, 1.462, 14.477], [2.595, 9.152, 6.221], [4.532, 5.652, 7.581], [8.241, 4.316, 5.272], [0.747, 9.041, 8.139], [2.899, 3.842, 9.865], [1.556, 6.89, 11.746], [8.174, 7.56, 11.059], [10.54, 6.538, 12.232], [8.18, 1.117, 6.234], [0.695, 7.567, 5.862], [9.844, 1.242, 8.244], [0.072, 10.287, 6.04], [0.232, 5.026, 5.392], [1.194, 9.965, 10.492], [2.716, 5.594, 5.806], [6.854, 4.629, 6.087], [5.634, 1.477, 6.454], [7.288, 1.22, 8.645], [5.786, 2.657, 13.842], [9.772, 1.103, 6.592], [8.632, 1.939, 12.2], [5.046, 8.304, 7.034], [3.22, 8.6, 8.763], [7.334, 5.148, 10.657], [7.674, 6.54, 9.875], [6.85, 6.189, 6.597], [1.699, 8.783, 9.422], [0.929, 5.877, 7.82], [10.278, 2.436, 5.794], [10.234, 10.16, 11.192], [7.044, 1.832, 7.149], [5.182, 10.949, 19.157], [3.997, 4.122, 22.72], [7.882, 2.172, 17.757], [2.748, 7.614, 24.307], [6.851, 5.868, 24.73], [7.151, 9.189, 14.658], [3.874, 11.414, 20.441], [1.601, 5.864, 24.733], [2.748, 4.116, 24.306], [5.339, 2.407, 21.11], [9.246, 4.115, 22.721], [8.015, 5.65, 15.935], [2.845, 5.998, 17.266], [10.66, 9.364, 23.202], [7.998, 4.116, 24.307], [3.057, 5.51, 20.729], [4.716, 4.244, 20.504], [1.604, 9.364, 24.727], [5.41, 9.368, 23.202], [6.525, 11.118, 22.917], [5.421, 6.11, 21.12], [9.243, 4.39, 20.225], [0.87, 4.164, 18.993], [1.603, 2.366, 24.73], [9.245, 7.619, 22.72], [3.106, 2.874, 20.108], [3.016, 9.517, 20.798], [6.412, 9.477, 18.862], [4.044, 5.87, 24.679], [7.27, 7.436, 20.905], [1.274, 7.612, 22.917], [7.954, 9.324, 20.498], [5.524, 8.734, 20.814], [2.491, 11.134, 18.966], [9.124, 10.988, 20.387], [10.583, 9.634, 21.079], [1.276, 4.116, 22.916], [3.994, 11.115, 22.719], [10.819, 2.531, 21.098], [10.661, 5.864, 23.204], [6.972, 3.851, 18.172], [1.774, 7.529, 19.775], [1.66, 4.091, 20.839], [10.437, 10.949, 18.906], [9.295, 2.37, 24.678], [2.747, 11.114, 24.304], [1.364, 9.519, 19.568], [1.079, 9.11, 15.174], [0.986, 8.57, 17.672], [10.661, 2.367, 23.203], [6.852, 2.366, 24.732], [7.996, 7.617, 24.306], [9.461, 5.844, 14.791], [4.045, 9.366, 24.677], [3.669, 7.55, 20.628], [4.045, 2.368, 24.672], [7.05, 7.429, 18.883], [9.292, 5.867, 24.675], [5.41, 5.868, 23.203], [8.638, 2.473, 19.741], [9.296, 9.367, 24.679], [9.245, 11.118, 22.721], [7.293, 5.734, 17.742], [6.524, 4.117, 22.918], [3.995, 7.617, 22.72], [6.853, 9.369, 24.729], [4.321, 7.448, 18.687], [1.272, 11.115, 22.917], [5.396, 10.86, 14.794], [5.413, 2.366, 23.201], [7.999, 11.117, 24.308], [6.524, 7.618, 22.915], [1.15, 2.12, 18.333], [10.532, 2.604, 15.668], [2.836, 9.356, 13.99], [5.814, 9.398, 15.332], [0.916, 6.256, 18.294], [4.649, 4.938, 18.649], [4.634, 8.574, 14.858], [9.23, 5.591, 18.528], [5.945, 9.399, 16.851], [5.421, 6.26, 16.789], [7.334, 1.722, 15.851], [9.433, 9.214, 16.349], [9.845, 9.01, 12.243], [1.441, 2.384, 16.204], [10.763, 8.51, 16.329], [10.357, 3.999, 15.009], [7.802, 10.869, 18.573], [9.706, 2.646, 17.038], [4.264, 6.183, 17.772], [7.836, 5.55, 20.814], [10.006, 1.486, 14.808], [9.166, 9.943, 14.317], [10.704, 5.539, 21.086], [10.638, 6.934, 16.153]]}, "run_times": ["melt and quench of 2 cells with the learned potential PET-MAD, 64 runs (168 atoms): 2,691 to 5,800 s each on 4 vCPUs (AMD EPYC, Intel Xeon).", "r²SCAN relaxation, 128 runs (168 atoms): 142 to 1,393 s each on 16 vCPUs (AMD EPYC, Intel Xeon).", "HSE06 single point, 4 runs (168 atoms): 432 to 876 s each on 16 vCPUs (AMD EPYC, Intel Xeon)."]}